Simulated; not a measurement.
{"formula": "BiVO4", "space_group": "I4_1/amd", "property": "point defect", "of": {"defect": "Bi vacancy"}, "method": {"name": "r²SCAN supercell at one k-point, searched from several starting structures in PBEsol, corrected for its size, and set against HSE06's band edges", "program": "VASP 6.6.1, with our DFT code for the band edges and the permittivity, and pydefect 0.10.1 for the correction", "known_error": "This sort of defect wasn't checked systematically, but donors' levels deeper than 0.1 eV were 0.4 eV from measured ones on average, and anion vacancies' 0.6 eV; formation energies were 0.5 eV off for Schottky and Frenkel pairs, nearly all in halides, and a like calculation of neutral oxygen vacancies was 0.8 eV off."}, "notes": ["Charges from +1 to −3 were calculated, in a supercell of 48 atoms whose images lie 9.7 Å apart. There, at one mean-value k-point, away from Γ, VASP relaxed 28 defect structures with PBEsol, and then, with r²SCAN, the best at each charge that the defect held. A relaxation stops, often at its first step in the second functional, once it is predicted to gain under 4 meV more in the first or 8 meV in the second, and that gain is counted. One that runs out of steps may have up to 50 meV left. The size correction (after Kumagai and Oba) uses a static permittivity of 49 to 52 by axis.", "The band edges are HSE06's, by our DFT code, 3.7 eV apart. Aligned by the mean electrostatic potential, HSE06's valence-band top lies 0.46 eV below r²SCAN's, and its conduction-band bottom 0.42 eV above r²SCAN's, whose gap is 2.87 eV with the supercell's settings. These values leave out spin–orbit coupling, which narrows the ground state's gap by 0.20 eV. Unless it is said below, a deep level stays put while those edges move, so its depth changes by that edge's shift.", "Only the nearest neighbours are listed, so longer bonds may be left out.", "The remaining notes are on the crystal's structure and ground state.", "With spin–orbit coupling a gap in r²SCAN is usually too narrow, so it needn't be nearer the real one than the gap without."], "caution": "Some of these results are doubtful; see the notes after them.", "values": {"stable_charges": null, "transition_levels": null, "formation_energy_with_fermi_level_at_valence_band_top_eV": null, "formation_energy_with_fermi_level_in_mid_gap_eV": null}, "structure": {"origin_choice": 2, "cell": {"a": 7.303, "c": 6.441}, "sites": [["Bi", "4a", 0, 0.75, 0.125], ["V", "4b", 0, 0.25, 0.375], ["O", "16h", 0, 0.0689, 0.2059]], "relaxed_in": "r²SCAN", "starting_structure": "a measured one from the Crystallography Open Database"}, "ground_state": {"method": "r²SCAN", "program": "our DFT code", "energy_above_hull_meV_per_atom": 0, "magnetic_order": "none"}, "notes_on_the_results": {"notes": ["The defect's levels aren't settled, since the perfect crystal itself may gain by the distortion that the defect sets off.", "What follows is what came out all the same, and none of it is settled. As the Fermi level rises through the gap, the defect's charge goes from +1 to 0, then −3. (+1/0) lies 0.80 eV above the valence-band top and 2.95 eV below the conduction-band bottom. (0/−3) lies 1.04 eV above the valence-band top and 2.70 eV below the conduction-band bottom. It takes more than one electron at once (negative U), and there the charge −1 lies 0.30 eV higher and −2 lies 0.28 eV higher with its hole self-trapped (and its self-interaction taken out).", "At a charge of −3, its 8 nearest O (at first 2.39 to 2.51 Å away) move about 0.15 Å outwards. At a charge of 0, with one unpaired electron and 84% of the atoms' spin on two O, one O atom nearby moves 2.5 Å away from the site, and then has 1 V at 1.66 Å, while 2 other O atoms move 1.9 to 2.3 Å towards the site, and two O have formed a bond of 1.35 Å. At a charge of +1, one O atom nearby moves 2.6 Å away from the site, and then has 1 V at 1.67 Å, while 2 other O atoms move 1.9 to 2.4 Å towards the site, and 3 atoms have between them formed 2 O–O bonds of 1.46 Å.", "At a charge of −1 it can rearrange, but the best such structure that was found misses being stable by 0.30 eV where it comes nearest: one O atom nearby moves 1.0 Å, and then has 1 O at 1.45 Å, while 2 other O atoms move 0.5 to 0.8 Å.", "Formation energy, not settled: 2.68 eV with the Fermi level in mid-gap (4.37 eV at the valence-band top and −2.93 eV at the conduction-band bottom), under the conditions of growth that favour the defect most, with a chemical potential, counted from the element at 0 K, of −2.37 eV for Bi, in equilibrium with O₂ gas at 1000 K and 1 bar and solid V₂O₅ from our own calculations. Under the conditions that favour it least, it costs 2.37 eV more. Where the energy is below zero, the defect would form until it had moved the Fermi level.", "At a charge of 0 the defect can capture an electron from the conduction-band bottom, which frees 2.40 eV. Its luminescence isn't settled, since its levels aren't, so these numbers are only for information. The atoms then rearrange, by 18.1 amu^½ Å in mass-weighted distance, and give 1.28 eV to phonons, so the emission peaks at 1.12 eV. Of that relaxation, 0.20 eV is the correction for the cell's size, mostly for the ions' polarisation beyond it. The motion and its forces are only those within the cell. An atom moves by 1.5 Å or more, so that distance is too long if a like site lies nearer. By the forces that set off that motion, the phonons' mean energy is 63 meV, and so the Huang–Rhys factor is 21. That makes the band 0.67 eV wide at half its height in the cold, and 0.73 eV at 300 K. The two states' parabolas cross 0.24 eV up, which is the classical barrier to capture without light. Any error in HSE06's gap passes into these energies. This capture is at the level (0/−1), 1.34 eV above the valence-band top and 2.40 eV below the conduction-band bottom. That isn't among the levels above, since the state at a charge of −1 misses being stable by 0.30 eV where it comes nearest. In that state, one O atom nearby moves 1.0 Å, and then has 1 O at 1.45 Å, while 2 other O atoms move 0.5 to 0.8 Å.", "At a charge of +1 and −1 at least one starting structure didn't settle, or rearranged the whole cell, and is left out. At a charge of −1 or above, the vacancy's holes can bond the anions around it in many ways. So further starting structures brought those anions together, or moved one towards the empty site. The most promising new structures, if any, were also relaxed in r²SCAN, and count where it finds them clearly lower. A still lower one isn't ruled out.", "Another form of this crystal is 1 meV per atom lower, so this one may be unstable to a distortion that this supercell can't hold.", "The remaining notes are on the crystal's structure and ground state.", "Without spin–orbit coupling, a wide gap in r²SCAN of an oxide of Bi is typically within about 10% of the measured edge of absorption."]}, "run_times": {"this_property": ["Our DFT code, r²SCAN single point (12 atoms, 4×4×4 k-mesh): 8 s on 4 vCPUs (AMD EPYC).", "Our DFT code, HSE06 single point with band energies (12 atoms, 4×4×4 k-mesh, bands at 3 k-points): 38 s on 16 vCPUs (AMD EPYC).", "Our DFT code, r²SCAN single point with band energies (12 atoms, 5×5×5 k-mesh, bands at 4 k-points): 7 s on 4 vCPUs (AMD EPYC).", "Our DFT code, r²SCAN DFPT Γ-point phonons, permittivity and Born charges with their ground state (12 atoms, 5×5×5 k-mesh, further k-points of its own for the field's response): 34 s on 16 vCPUs (AMD EPYC).", "pydefect, finite-size charge corrections, 36 runs: 2 to 4 s each on 4 vCPUs, summing to 90 s.", "Its runs, timed or not, include those on the perfect crystal, and any on an element, but not those behind its hull of competing phases."]}}